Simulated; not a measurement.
{"formula": "VCr3As4", "space_group": "P2/m", "property": "magnetic ground state among collinear orders", "method": {"name": "r²SCAN", "program": "dft", "known_error": "On metals of V to Ni other than oxides and halides in our tests, it told rightly whether a magnet has a net moment or is an antiferromagnet in 82 of 96, made strong magnets' net moments 14% too large on average, and gave moments to 13 of 22 that have no magnetic order. Its competing phases and elements may have used any of our builds. Put on one zero, their energies agreed within 0.13 meV per atom in nine of ten, but about one magnetic run in fifty ended in another state."}, "notes": ["The moments are spins alone, and a site's is that within a sphere whose radius is about 0.4 of its atom's shortest bond.", "A label such as Cr1 counts that element's sites, in the structure's order.", "Moments that are too large can reverse the polarisation's sign, as they do in iron.", "r²SCAN puts the magnetic metals Cr, Fe and Co too low in energy beside many of their compounds, so one that has been made can seem unstable, most of all where that element is among its competing phases.", "In our tests r²SCAN made most magnetic metals' net moments too large, a few by over half. A weak moment can be several times too large, and even a large one may not be real.", "r²SCAN's large moments on Cr made several metals' volumes over 5% too large in our tests."], "caution": "Some of these results are doubtful; see the notes after them.", "values": {"magnetic_order": "ferrimagnetic", "kind_of_order_is_decided_in_this_method": true, "net_moment_μB_per_formula_unit": 0.55, "magnetisation_T": 0.048, "site_moments_μB": {"V": -1.9, "Cr1": 2.72, "Cr3": 2.72, "Cr2": -2.89}, "spin_polarisation_at_fermi_level_percent": -65, "list_of_orders": [{"order": "the ground state's order (spins opposed in all of the Cr1–V pairs at 2.76 Å, all of the Cr2–Cr3 pairs at 2.76 Å and none of the Cr2–V pairs at 3.76 Å)", "energy_meV_per_magnetic_atom": -104}, {"order": "spins opposed in all of the Cr1–V pairs at 2.76 Å, all of the Cr2–Cr3 pairs at 2.76 Å and all of the Cr2–V pairs at 3.76 Å", "energy_meV_per_magnetic_atom": -45}, {"order": "spins opposed in none of the Cr1–V pairs at 2.76 Å, all of the Cr2–Cr3 pairs at 2.76 Å and all of the Cr2–V pairs at 3.76 Å", "energy_meV_per_magnetic_atom": -42}, {"order": "Cr opposed to V (spins opposed in all of the Cr1–V pairs at 2.76 Å, none of the Cr2–Cr3 pairs at 2.76 Å and all of the Cr2–V pairs at 3.76 Å)", "energy_meV_per_magnetic_atom": -21}, {"order": "parallel spins", "energy_meV_per_magnetic_atom": 0}]}, "structure": {"cell": {"a": 5.512, "b": 3.714, "c": 6.545, "beta": 90.02}, "sites": [["V", "1a", 0, 0, 0], ["Cr", "1d", 0.5, 0, 0], ["Cr", "1f", 0, 0.5, 0.5], ["Cr", "1h", 0.5, 0.5, 0.5], ["As", "2m", 0.2522, 0, 0.6671], ["As", "2n", 0.2566, 0.5, 0.1703]], "relaxed_in": "r²SCAN", "starting_structure": "a calculated one from the Materials Project"}, "ground_state": {"method": "r²SCAN", "program": "dft", "energy_above_hull_meV_per_atom": 13}, "notes_on_the_results": {"notes": ["By their coarse meshes of k-points, the list's energies can be several meV off.", "The polarisation is averaged over about 0.1 eV, and is negative since it favours the minority spin.", "The crystal's relaxation began in space group Pm with 8 atoms in the primitive cell, and ended within 0.03 Å of the higher symmetry of space group P2/m.", "Spins are opposed in all of the Cr1–V pairs at 2.76 Å and in all of the Cr2–Cr3 pairs at 2.76 Å.", "This is the lowest state found from 38 collinear starts. The list's distances and energies, per V or Cr atom, are from rougher runs with fewer k-points, on one structure close to the final one. With the two compared states relaxed and with the full k-points, this state lies 14.7 meV per V or Cr atom below parallel spins. The list leaves out further states, from −11.7 up."]}}